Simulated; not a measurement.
{"formula": "HfAl2Ge", "space_group": "I4/mmm", "property": "surface energy and work function", "of": {"face": "(1 0 1)", "termination": "half a plane of Ge, with Al at 0.89 Å beneath it as cut"}, "method": {"name": "r²SCAN on a slab", "program": "dft", "known_error": "In our r²SCAN tests, work functions were 0.2 eV too low on average and up to 0.7 (37 faces of 16 crystals), and five elements' mean surface energies within 21% of measurement; compounds' are untested."}, "notes": ["The surface stress is rough: in our test on one face of a metal, it went from 0.8 to 1.9 N/m with the mesh and the thickness.", "The cut leaves half of one plane on each side, and a face that ends in a whole plane can have very different values.", "The cut breaks 21.0 Al–Ge (2.98 Å), 10.5 Al–Al (2.73 Å), 10.5 Hf–Al (2.98 Å) and 10.5 Hf–Ge (2.73 Å) bonds per nm², for the two new faces together.", "The slab is bare and stoichiometric. A learned potential (PET-OMat) chose its cut and starting positions, from which r²SCAN relaxed it. A reconstruction may have been missed, and no other thickness was tried.", "The values leave out spin–orbit coupling."], "structure": {"cell": {"a": 3.862, "c": 9.057}, "sites": [["Hf", "2a", 0, 0, 0], ["Al", "4d", 0, 0.5, 0.25], ["Ge", "2b", 0, 0, 0.5]], "relaxed_in": "r²SCAN", "starting_structure": "a calculated one from the Alexandria database", "slab": {"atoms": 32, "thickness_A": 14.2, "surface_cell": {"a": 5.29, "b": 7.6, "gamma": 108.9}}}, "values": {"surface_energy_J_per_m2": 1.34, "work_function_eV": 4.26, "tensile_surface_stress_averaged_over_directions_N_per_m": 1.3, "outer_atoms_move_out_from_slab_middle_A": {"Ge": -0.25}}, "ground_state": {"method": "r²SCAN", "program": "dft", "energy_above_hull_meV_per_atom": 33, "magnetic_order": "none"}, "notes_on_the_results": {"notes": ["Another cut of this face gives 1.49 J/m², as the mean of its two sides."]}, "run_times": {"this_property": ["The learned potential PET-OMat, first guess at the structure, which DFT may not use (4 atoms): 11 s on 4 vCPUs (AMD EPYC).", "The learned potential PET-OMat, screening and relaxations of candidate slabs, 3 runs (at most 112 atoms): from 19 s (1 face) to 3.4 min (12 faces) on 16 vCPUs (AMD EPYC), summing to 4.2 min.", "r²SCAN relaxation in a fixed cell (28 atoms, 49 k-points, cell with vacuum, 6 steps): 1.7 min on 4 vCPUs (AMD EPYC 9R45).", "r²SCAN relaxation in a fixed cell, 3 runs (cell with vacuum): from 20 s (12 atoms, 100 k-points, 6 steps) to 73 s (32 atoms, 35 k-points, 6 steps) on 16 vCPUs, summing to 1.9 min.", "r²SCAN single point, 6 runs: from 39 s (4 atoms, 2,940 k-points) to 2.2 min (28 atoms, 110 k-points, cell with vacuum) on 4 vCPUs (Intel Xeon), summing to 7.0 min.", "r²SCAN single point, 2 runs (cell with vacuum): 19 s (16 atoms, 196 k-points) and 1.8 min (32 atoms, 88 k-points) on 16 vCPUs.", "Together these used 2.8 vCPU-hours.", "These runs were for 4 cuts of its faces together."]}}